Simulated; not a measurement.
{"formula": "LaCu4Ga8", "space_group": "I4/mmm", "property": "relaxed structure and formation energy", "method": {"name": "r²SCAN", "program": "dft", "known_error": "On alloys and other crystals with few anions or none in our tests, it missed measured formation enthalpies by 0.05 eV per atom and volumes by 1.5% on average. Its competing phases and elements may have used any of our builds. Put on one zero, their energies agreed within 0.13 meV per atom in nine of ten, but about one magnetic run in fifty ended in another state."}, "notes": ["A learned potential took the relaxation's first steps, and DFT finished it. No distortion of lower symmetry was looked for, except any that an order of spins or orbitals brings, so the crystal may be unstable against one.", "The hull is built from a list of measured and predicted phases of these elements, in the same method. Most of those were relaxed by a learned potential and then loosely by DFT, which in a few left the potential's cell as it was.", "In our tests the cohesive energies of 22 transition metals missed by 0.4 eV per atom on average, and a compound carries its elements' errors in proportion.", "The states at the Fermi level are averaged over about 0.1 eV.", "A label such as Ga1 counts that element's sites, in the structure's order.", "The formation energy is relative to double hcp La, fcc Cu and α-Ga.", "Our list of phases has no other structure of this formula, so none was compared."], "structure": {"cell": {"a": 8.852, "c": 5.23}, "sites": [["La", "2a", 0, 0, 0], ["Cu", "8f", 0.25, 0.25, 0.25], ["Ga", "8i", 0.3492, 0, 0], ["Ga", "8j", 0.2774, 0.5, 0]], "relaxed_in": "r²SCAN", "before_relaxation": {"source": "a calculated one, made by putting other elements into a structure from the Materials Project or the Crystallography Open Database and relaxing it with the learned potential PET-OMat", "space_group": "I4/mmm", "cell": {"a": 8.982, "c": 5.252}, "sites": [["La", "2a", 0, 0, 0], ["Cu", "8f", 0.25, 0.25, 0.25], ["Ga", "8i", 0.3496, 0, 0], ["Ga", "8j", 0.2807, 0.5, 0]]}}, "values": {"formation_energy_eV_per_atom": -0.235, "energy_above_hull_meV_per_atom": 77, "cohesive_energy_eV_per_atom": 3.48, "band_gap_eV": 0.0, "states_at_fermi_level_per_eV_per_atom": 0.31, "unenhanced_sommerfeld_coefficient_mJ_per_K2_per_mol_of_atoms": 0.72, "density_g_per_cm3": 7.7, "volume_Å3_per_atom": 15.76, "magnetic_order": "none", "dimensions_of_bonding": 3, "is_polar": false, "nearest_neighbours_Å": {"Cu–Ga": 2.58, "Ga–Ga": 2.67, "La–Ga": 3.09}, "neighbours": {"La": "12 Ga (4 at 3.09 and 8 at 3.27 Å) and 8 Cu at 3.39 Å", "Cu": "8 Ga (4 at 2.58 and 4 at 2.72 Å), 2 Cu at 2.62 Å and 2 La at 3.39 Å [icosahedron]", "Ga1": "9 Ga (5 at 2.67 to 2.85 and 4 at 3.23 Å), 4 Cu at 2.72 Å and 1 La at 3.09 Å", "Ga2": "4 Cu at 2.58 Å, 6 Ga (4 at 2.79 and 2 at 2.85 Å) and 2 La at 3.27 Å [distorted icosahedron]"}, "lowest_mixture_of_other_formulas": [{"formula": "LaCuGa6", "space_group": "P4/mmm", "share_of_atoms": 0.615, "formation_energy_eV_per_atom": -0.433, "structure_is_from": "Alexandria"}, {"formula": "Cu10Ga7", "space_group": "C2/m", "share_of_atoms": 0.341, "formation_energy_eV_per_atom": -0.121, "structure_is_by_analogy": true}, {"formula": "Cu9Ga4", "space_group": "P-43m", "share_of_atoms": 0.043, "formation_energy_eV_per_atom": -0.118, "structure_is_from": "the Materials Project"}], "energy_above_that_mixture_meV_per_atom": 77}, "notes_on_the_results": {"notes": ["No lower state came from starting with parallel spins."]}, "run_times": {"relaxation_and_ground_state": ["The learned potential PET-MAD, first guess at the structure, which DFT may not use (13 atoms): 16 s on 4 vCPUs (AMD EPYC).", "r²SCAN single point, 5 runs (13 atoms): from 10 s (45 k-points, spin-polarised) to 25 s (500 k-points) on 4 vCPUs (AMD EPYC), summing to 80 s.", "r²SCAN relaxation, 2 runs (13 atoms): 11 s (180 k-points, 5 steps) and 16 s (500 k-points, 4 steps) on 16 vCPUs (AMD EPYC).", "r²SCAN single point with band energies (13 atoms, 256 k-points, bands at 140 k-points): 11 s on 16 vCPUs (AMD EPYC).", "Together these used 17 vCPU-minutes."]}}